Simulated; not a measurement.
{"formula": "Ba3Bi4O12", "space_group": "Im-3m", "property": "orbital make-up of the electronic states", "method": {"name": "r²SCAN, with Löwdin's projections of the states", "program": "our DFT code", "known_error": "In our tests on 61 crystals, our DFT code and VASP agreed within 0.05 eV on a centre and 1 point on a share nine times in ten, but another choice of orbitals often changes a share by 10 to 60% of itself, and typically moves a centre by 0.1 eV, or by 0.3 for an early metal's d and 0.7 for a metal's p."}, "notes": ["Our DFT code projects the states on free atoms' orbitals, made orthogonal by Löwdin's method, and our own script averages over energy, so counts and shares are approximate.", "A shell's centre is the mean energy of the middle 80% of its filled states, over all its element's atoms, and its marks are the means around their 10% and 90% points. Its count includes its share of the bonds, so a formally empty shell has one too.", "What a shell has below the lowest energy that is counted, as in the 2s bands of N, O and F, is left out, so its count can be short.", "Energies are from the Fermi level, and states are counted down to −12 eV, or −17 for Ba 5p and Bi 6s. A shell may have gaps between its marks, so its centre is a mean and needn't be a level. Weight in a distant band can pull a mark far out, and the centre too.", "Densities of states are of both spins, and are converged to about 5%, except beside narrow peaks and in dips. Those at the Fermi level are averaged over about 0.1 eV, so beside a steep edge they take in its tail.", "The rest of the states lies in shells that aren't named, such as most elements' outer s, or in no orbital, as between the atoms. Most metals' empty p shells aren't projected on, so their neighbours' counts and shares take in part of that weight.", "The empty d shell of Ba is projected on for the shares, and not for the counts.", "The d shell of Ba is wide enough to take in part of the neighbours' states, so its weight at the Fermi level can be too high.", "These states are calculated without spin–orbit coupling, which would split Ba 5p and Bi 6p."], "caution": "The crystal's structure or ground state is in some doubt; see the notes after the results.", "values": {"filled_shells": {"Ba 5p": {"electrons_per_atom": 5.9, "centre_eV": -11.71, "lower_mark_eV": -11.9, "upper_mark_eV": -11.2}, "Bi 6s": {"electrons_per_atom": 1.2, "centre_eV": -9.33, "lower_mark_eV": -11.6, "upper_mark_eV": -2.5}, "Bi 6p": {"electrons_per_atom": 1.1, "centre_eV": -5.04, "lower_mark_eV": -7.9, "upper_mark_eV": -2.9}, "O 2p": {"electrons_per_atom": 5.1, "centre_eV": -2.92, "lower_mark_eV": -6.2, "upper_mark_eV": -1.8}}, "states_at_the_fermi_level_per_eV_per_atom": 0.081, "mean_states_per_eV_per_atom_in_ranges_from_the_fermi_level": {"−1.5 to 0 eV": 0.086, "−0.3 to 0 eV": 0.058, "0 to 0.3 eV": 0.088, "0 to 1.5 eV": 0.12}, "shares_at_the_fermi_level_percent": {"O 2p": 56, "Bi 6s": 28, "Bi 6p": 8, "the rest": 7}, "states_at_the_fermi_level_per_eV_per_atom_of_its_element": {"Ba 5d": 0.002, "Bi 6s": 0.11, "Bi 6p": 0.031, "O 2p": 0.073}}, "structure": {"cell": {"a": 8.556}, "sites": [["Ba", "6b", 0, 0.5, 0.5], ["Bi", "8c", 0.25, 0.25, 0.25], ["O", "24h", 0, 0.2612, 0.2612]], "relaxed_in": "r²SCAN", "starting_structure": "a calculated one from the Alexandria database"}, "ground_state": {"method": "r²SCAN", "program": "our DFT code", "energy_above_hull_meV_per_atom": 21, "magnetic_order": "none"}, "notes_on_the_results": {"notes": ["Within 1.5 eV of the Fermi level the density of states, per eV and atom and averaged over about 0.1 eV, is highest (0.59) at the lower end of that range. Within 1.5 eV of the Fermi level it is lowest (0.040) at −0.25 eV.", "The remaining notes are on the crystal's structure and ground state.", "The crystal's relaxation began in space group Im-3 with 19 atoms in the primitive cell, and ended within 0.03 Å of the higher symmetry of space group Im-3m.", "By the formula's charges, its Bi has a partly filled s shell, so in the real crystal those ions may split into two valences and open a gap. In our tests BaBiO₃, SrBiO₃ and BiO₂ were metals with one Bi site, but had gaps in lower forms with two."]}, "run_times": {"this_property": ["Our DFT code, r²SCAN single point with density of states, 2 runs (19 atoms, 6×6×6 k-mesh, 11×11×11 k-mesh for the density of states): 16 to 18 s each on 16 vCPUs (AMD EPYC).", "Of these, the runs added for the analysis of the shells (methods run: r²SCAN) used 4.3 vCPU-minutes.", "Of these, the runs added for the analysis of the Fermi level (methods run: r²SCAN) used 4.8 vCPU-minutes.", "A calculation may also rest on runs that weren't added for it."]}}